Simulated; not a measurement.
{"formula": "La2B8O15", "space_group": "P2/c", "property": "infrared spectrum", "method": {"name": "r²SCAN, from the harmonic vibrations at Γ and the Born charges", "program": "dft", "known_error": "In our tests of r²SCAN on 200 measured infrared and Raman lines of 41 crystals, half of the frequencies were within 1.6% and nine in ten within 7%, soft ones worst, but no intensity was compared with a measurement."}, "notes": ["By symmetry, the optical modes are 37Ag + 38Bg, seen in Raman spectra alone; and 36Au + 36Bu, seen in infrared spectra alone.", "Only a few kinds of bond are examined in naming a mode's motion, so it may also stretch others.", "The lines are at their harmonic, transverse frequencies. Stability away from Γ wasn't calculated. Intensities are areas, averaged over directions and for a mole of the formula as it's written. A relative one has the largest as 100, and is null where symmetry forbids the line. Brackets give the direction of the field that is absorbed. Only the main shares of the kinetic energy are given.", "The remaining notes are on the crystal's structure and ground state.", "The gap in r²SCAN is typically 20 to 30% too narrow, by our tests."], "caution": "Some of these results are doubtful; see the notes after them.", "structure": {"cell": {"a": 9.203, "b": 4.221, "c": 12.517, "beta": 116.62}, "sites": [["La", "4g", 0.1444, 0.2339, 0.4475], ["B", "4g", 0.1072, 0.2862, 0.7043], ["B", "4g", 0.2838, 0.2305, 0.2345], ["B", "4g", 0.4048, 0.2823, 0.8733], ["B", "4g", 0.4157, 0.2081, 0.087], ["O", "2e", 0, 0.8467, 0.25], ["O", "4g", 0.0295, 0.2412, 0.5792], ["O", "4g", 0.1418, 0.3788, 0.2355], ["O", "4g", 0.2755, 0.1185, 0.7644], ["O", "4g", 0.2889, 0.2734, 0.123], ["O", "4g", 0.3407, 0.3085, 0.9607], ["O", "4g", 0.4266, 0.3777, 0.3388], ["O", "4g", 0.4454, 0.1277, 0.5916]], "relaxed_in": "r²SCAN", "starting_structure": "a calculated one from the Materials Project"}, "values": {"infrared_active_lines": 72, "strongest_line_cm-1": 982, "its_intensity_km_per_mol": 2999, "total_intensity_km_per_mol": 26418, "highest_polar_longitudinal_frequency_cm-1": 1345, "lines": [{"frequency_cm-1": 79, "symmetry": "Bu (⊥ b)", "relative_intensity": 0, "raman_active": false, "kinetic_energy": "La 91%"}, {"frequency_cm-1": 86, "symmetry": "Bg", "relative_intensity": null, "raman_active": true, "kinetic_energy": "La 96%"}, {"frequency_cm-1": 88, "symmetry": "Ag", "relative_intensity": null, "raman_active": true, "kinetic_energy": "La 96%"}, {"frequency_cm-1": 102, "symmetry": "Au (∥ b)", "relative_intensity": 4, "raman_active": false, "kinetic_energy": "La 81%"}, {"frequency_cm-1": 107, "symmetry": "Bu (⊥ b)", "relative_intensity": 2, "raman_active": false, "kinetic_energy": "O 49%, La 39%"}, {"frequency_cm-1": 109, "symmetry": "Bg", "relative_intensity": null, "raman_active": true, "kinetic_energy": "La 96%"}, {"frequency_cm-1": 117, "symmetry": "Ag", "relative_intensity": null, "raman_active": true, "kinetic_energy": "La 91%"}, {"frequency_cm-1": 126, "symmetry": "Au (∥ b)", "relative_intensity": 10, "raman_active": false, "kinetic_energy": "La 65%, O 26%"}, {"frequency_cm-1": 149, "symmetry": "Ag", "relative_intensity": null, "raman_active": true, "kinetic_energy": "O 57%, La 33%"}, {"frequency_cm-1": 153, "symmetry": "Ag", "relative_intensity": null, "raman_active": true, "kinetic_energy": "La 48%, O 39%"}, {"frequency_cm-1": 159, "symmetry": "Au (∥ b)", "relative_intensity": 0, "raman_active": false, "kinetic_energy": "La 96%"}, {"frequency_cm-1": 163, "symmetry": "Bg", "relative_intensity": null, "raman_active": true, "kinetic_energy": "O 49%, La 47%"}, {"frequency_cm-1": 171, "symmetry": "Bu (⊥ b)", "relative_intensity": 20, "raman_active": false, "kinetic_energy": "La 49%, O 42%"}, {"frequency_cm-1": 181, "symmetry": "Bg", "relative_intensity": null, "raman_active": true, "kinetic_energy": "O 53%, La 40%"}, {"frequency_cm-1": 187, "symmetry": "Bg", "relative_intensity": null, "raman_active": true, "kinetic_energy": "O 79%, B 21%"}, {"frequency_cm-1": 187, "symmetry": "Bu (⊥ b)", "relative_intensity": 4, "raman_active": false, "kinetic_energy": "O 74%, B 20%"}, {"frequency_cm-1": 191, "symmetry": "Au (∥ b)", "relative_intensity": 0, "raman_active": false, "kinetic_energy": "O 82%"}, {"frequency_cm-1": 200, "symmetry": "Ag", "relative_intensity": null, "raman_active": true, "kinetic_energy": "O 74%, La 22%"}, {"frequency_cm-1": 221, "symmetry": "Ag", "relative_intensity": null, "raman_active": true, "kinetic_energy": "O 85%"}, {"frequency_cm-1": 221, "symmetry": "Au (∥ b)", "relative_intensity": 0, "raman_active": false, "kinetic_energy": "O 79%, B 20%"}, {"frequency_cm-1": 228, "symmetry": "Bu (⊥ b)", "relative_intensity": 11, "raman_active": false, "kinetic_energy": "O 81%"}, {"frequency_cm-1": 233, "symmetry": "Bg", "relative_intensity": null, "raman_active": true, "kinetic_energy": "O 88%"}, {"frequency_cm-1": 235, "symmetry": "Bg", "relative_intensity": null, "raman_active": true, "kinetic_energy": "O 80%"}, {"frequency_cm-1": 244, "symmetry": "Bu (⊥ b)", "relative_intensity": 3, "raman_active": false, "kinetic_energy": "O 83%"}, {"frequency_cm-1": 252, "symmetry": "Au (∥ b)", "relative_intensity": 3, "raman_active": false, "kinetic_energy": "O 88%"}, {"frequency_cm-1": 267, "symmetry": "Ag", "relative_intensity": null, "raman_active": true, "kinetic_energy": "O 82%, B 16%"}, {"frequency_cm-1": 268, "symmetry": "Bu (⊥ b)", "relative_intensity": 3, "raman_active": false, "kinetic_energy": "O 89%"}, {"frequency_cm-1": 284, "symmetry": "Bg", "relative_intensity": null, "raman_active": true, "kinetic_energy": "O 81%, B 19%"}, {"frequency_cm-1": 285, "symmetry": "Au (∥ b)", "relative_intensity": 1, "raman_active": false, "kinetic_energy": "O 96%"}, {"frequency_cm-1": 290, "symmetry": "Ag", "relative_intensity": null, "raman_active": true, "kinetic_energy": "O 90%"}, {"frequency_cm-1": 298, "symmetry": "Bg", "relative_intensity": null, "raman_active": true, "kinetic_energy": "O 78%, B 21%"}, {"frequency_cm-1": 306, "symmetry": "Ag", "relative_intensity": null, "raman_active": true, "kinetic_energy": "O 89%"}, {"frequency_cm-1": 307, "symmetry": "Bu (⊥ b)", "relative_intensity": 2, "raman_active": false, "kinetic_energy": "O 90%"}, {"frequency_cm-1": 312, "symmetry": "Bg", "relative_intensity": null, "raman_active": true, "kinetic_energy": "O 88%"}, {"frequency_cm-1": 327, "symmetry": "Au (∥ b)", "relative_intensity": 2, "raman_active": false, "kinetic_energy": "O 86%"}, {"frequency_cm-1": 341, "symmetry": "Ag", "relative_intensity": null, "raman_active": true, "kinetic_energy": "O 87%"}, {"frequency_cm-1": 361, "symmetry": "Bg", "relative_intensity": null, "raman_active": true, "kinetic_energy": "O 89%"}, {"frequency_cm-1": 365, "symmetry": "Bu (⊥ b)", "relative_intensity": 0, "raman_active": false, "kinetic_energy": "O 96%"}, {"frequency_cm-1": 369, "symmetry": "Au (∥ b)", "relative_intensity": 0, "raman_active": false, "kinetic_energy": "O 88%"}, {"frequency_cm-1": 378, "symmetry": "Bg", "relative_intensity": null, "raman_active": true, "kinetic_energy": "O 86%"}, {"frequency_cm-1": 382, "symmetry": "Ag", "relative_intensity": null, "raman_active": true, "kinetic_energy": "O 88%"}, {"frequency_cm-1": 383, "symmetry": "Au (∥ b)", "relative_intensity": 0, "raman_active": false, "kinetic_energy": "O 91%"}, {"frequency_cm-1": 396, "symmetry": "Bu (⊥ b)", "relative_intensity": 2, "raman_active": false, "kinetic_energy": "O 89%"}, {"frequency_cm-1": 410, "symmetry": "Au (∥ b)", "relative_intensity": 2, "raman_active": false, "kinetic_energy": "O 83%, B 16%"}, {"frequency_cm-1": 437, "symmetry": "Bu (⊥ b)", "relative_intensity": 0, "raman_active": false, "kinetic_energy": "O 84%, B 16%"}, {"frequency_cm-1": 441, "symmetry": "Bg", "relative_intensity": null, "raman_active": true, "kinetic_energy": "O 81%, B 19%"}, {"frequency_cm-1": 448, "symmetry": "Bu (⊥ b)", "relative_intensity": 1, "raman_active": false, "kinetic_energy": "O 82%, B 18%"}, {"frequency_cm-1": 449, "symmetry": "Bg", "relative_intensity": null, "raman_active": true, "kinetic_energy": "O 87%"}, {"frequency_cm-1": 452, "symmetry": "Ag", "relative_intensity": null, "raman_active": true, "kinetic_energy": "O 86%"}, {"frequency_cm-1": 457, "symmetry": "Ag", "relative_intensity": null, "raman_active": true, "kinetic_energy": "O 79%, B 21%"}, {"frequency_cm-1": 465, "symmetry": "Bg", "relative_intensity": null, "raman_active": true, "kinetic_energy": "O 78%, B 22%"}, {"frequency_cm-1": 468, "symmetry": "Au (∥ b)", "relative_intensity": 0, "raman_active": false, "kinetic_energy": "O 86%"}, {"frequency_cm-1": 476, "symmetry": "Bu (⊥ b)", "relative_intensity": 3, "raman_active": false, "kinetic_energy": "O 89%"}, {"frequency_cm-1": 487, "symmetry": "Au (∥ b)", "relative_intensity": 0, "raman_active": false, "kinetic_energy": "O 83%, B 17%"}, {"frequency_cm-1": 494, "symmetry": "Ag", "relative_intensity": null, "raman_active": true, "kinetic_energy": "O 91%"}, {"frequency_cm-1": 497, "symmetry": "Bu (⊥ b)", "relative_intensity": 0, "raman_active": false, "kinetic_energy": "O 95%"}, {"frequency_cm-1": 502, "symmetry": "Bg", "relative_intensity": null, "raman_active": true, "kinetic_energy": "O 88%"}, {"frequency_cm-1": 503, "symmetry": "Au (∥ b)", "relative_intensity": 0, "raman_active": false, "kinetic_energy": "O 92%"}, {"frequency_cm-1": 518, "symmetry": "Au (∥ b)", "relative_intensity": 2, "raman_active": false, "kinetic_energy": "O 95%"}, {"frequency_cm-1": 538, "symmetry": "Ag", "relative_intensity": null, "raman_active": true, "kinetic_energy": "O 89%"}, {"frequency_cm-1": 539, "symmetry": "Ag", "relative_intensity": null, "raman_active": true, "kinetic_energy": "O 84%, B 16%"}, {"frequency_cm-1": 547, "symmetry": "Bg", "relative_intensity": null, "raman_active": true, "kinetic_energy": "O 74%, B 26%"}, {"frequency_cm-1": 562, "symmetry": "Bu (⊥ b)", "relative_intensity": 5, "raman_active": false, "kinetic_energy": "O 80%, B 20%"}, {"frequency_cm-1": 565, "symmetry": "Ag", "relative_intensity": null, "raman_active": true, "kinetic_energy": "O 74%, B 26%"}, {"frequency_cm-1": 567, "symmetry": "Au (∥ b)", "relative_intensity": 0, "raman_active": false, "kinetic_energy": "O 81%, B 18%"}, {"frequency_cm-1": 573, "symmetry": "Ag", "relative_intensity": null, "raman_active": true, "kinetic_energy": "O 76%, B 24%"}, {"frequency_cm-1": 583, "symmetry": "Bg", "relative_intensity": null, "raman_active": true, "kinetic_energy": "O 71%, B 29%"}, {"frequency_cm-1": 603, "symmetry": "Bu (⊥ b)", "relative_intensity": 0, "raman_active": false, "kinetic_energy": "O 82%, B 17%"}, {"frequency_cm-1": 610, "symmetry": "Bu (⊥ b)", "relative_intensity": 2, "raman_active": false, "kinetic_energy": "O 83%, B 17%"}, {"frequency_cm-1": 611, "symmetry": "Ag", "relative_intensity": null, "raman_active": true, "kinetic_energy": "O 68%, B 32%"}, {"frequency_cm-1": 620, "symmetry": "Au (∥ b)", "relative_intensity": 10, "raman_active": false, "kinetic_energy": "O 83%, B 17%"}, {"frequency_cm-1": 631, "symmetry": "Au (∥ b)", "relative_intensity": 2, "raman_active": false, "kinetic_energy": "O 71%, B 29%"}, {"frequency_cm-1": 631, "symmetry": "Bg", "relative_intensity": null, "raman_active": true, "kinetic_energy": "O 76%, B 24%"}, {"frequency_cm-1": 638, "symmetry": "Bg", "relative_intensity": null, "raman_active": true, "kinetic_energy": "O 82%, B 18%"}, {"frequency_cm-1": 666, "symmetry": "Bu (⊥ b)", "relative_intensity": 20, "raman_active": false, "kinetic_energy": "O 52%, B 48%"}, {"frequency_cm-1": 667, "symmetry": "Au (∥ b)", "relative_intensity": 4, "raman_active": false, "kinetic_energy": "O 79%, B 20%"}, {"frequency_cm-1": 670, "symmetry": "Ag", "relative_intensity": null, "raman_active": true, "kinetic_energy": "O 77%, B 23%"}, {"frequency_cm-1": 687, "symmetry": "Bg", "relative_intensity": null, "raman_active": true, "kinetic_energy": "B 63%, O 37%", "motion": "stretches B–O"}, {"frequency_cm-1": 694, "symmetry": "Bg", "relative_intensity": null, "raman_active": true, "kinetic_energy": "O 52%, B 48%"}, {"frequency_cm-1": 694, "symmetry": "Bu (⊥ b)", "relative_intensity": 20, "raman_active": false, "kinetic_energy": "B 62%, O 38%"}, {"frequency_cm-1": 698, "symmetry": "Au (∥ b)", "relative_intensity": 6, "raman_active": false, "kinetic_energy": "B 77%, O 23%"}, {"frequency_cm-1": 707, "symmetry": "Ag", "relative_intensity": null, "raman_active": true, "kinetic_energy": "B 75%, O 25%", "motion": "stretches B–O"}, {"frequency_cm-1": 716, "symmetry": "Au (∥ b)", "relative_intensity": 10, "raman_active": false, "kinetic_energy": "B 63%, O 37%", "motion": "stretches B–O"}, {"frequency_cm-1": 719, "symmetry": "Bu (⊥ b)", "relative_intensity": 43, "raman_active": false, "kinetic_energy": "B 62%, O 38%", "motion": "stretches B–O"}, {"frequency_cm-1": 725, "symmetry": "Ag", "relative_intensity": null, "raman_active": true, "kinetic_energy": "B 57%, O 43%"}, {"frequency_cm-1": 734, "symmetry": "Bg", "relative_intensity": null, "raman_active": true, "kinetic_energy": "B 56%, O 43%", "motion": "stretches B–O"}, {"frequency_cm-1": 739, "symmetry": "Bu (⊥ b)", "relative_intensity": 1, "raman_active": false, "kinetic_energy": "O 65%, B 35%"}, {"frequency_cm-1": 754, "symmetry": "Ag", "relative_intensity": null, "raman_active": true, "kinetic_energy": "O 65%, B 35%", "motion": "stretches B–O"}, {"frequency_cm-1": 757, "symmetry": "Bg", "relative_intensity": null, "raman_active": true, "kinetic_energy": "O 78%, B 22%"}, {"frequency_cm-1": 775, "symmetry": "Ag", "relative_intensity": null, "raman_active": true, "kinetic_energy": "O 67%, B 33%", "motion": "stretches B–O"}, {"frequency_cm-1": 778, "symmetry": "Bu (⊥ b)", "relative_intensity": 2, "raman_active": false, "kinetic_energy": "O 67%, B 33%"}, {"frequency_cm-1": 779, "symmetry": "Au (∥ b)", "relative_intensity": 98, "raman_active": false, "kinetic_energy": "B 52%, O 48%", "motion": "stretches B–O"}, {"frequency_cm-1": 782, "symmetry": "Bg", "relative_intensity": null, "raman_active": true, "kinetic_energy": "O 52%, B 48%", "motion": "stretches B–O"}, {"frequency_cm-1": 786, "symmetry": "Au (∥ b)", "relative_intensity": 2, "raman_active": false, "kinetic_energy": "O 89%"}, {"frequency_cm-1": 797, "symmetry": "Bu (⊥ b)", "relative_intensity": 8, "raman_active": false, "kinetic_energy": "O 76%, B 24%", "motion": "stretches B–O"}, {"frequency_cm-1": 803, "symmetry": "Bu (⊥ b)", "relative_intensity": 0, "raman_active": false, "kinetic_energy": "O 62%, B 38%", "motion": "stretches B–O"}, {"frequency_cm-1": 805, "symmetry": "Bg", "relative_intensity": null, "raman_active": true, "kinetic_energy": "O 92%"}, {"frequency_cm-1": 814, "symmetry": "Ag", "relative_intensity": null, "raman_active": true, "kinetic_energy": "O 80%, B 20%", "motion": "stretches B–O"}, {"frequency_cm-1": 819, "symmetry": "Ag", "relative_intensity": null, "raman_active": true, "kinetic_energy": "O 76%, B 24%", "motion": "stretches B–O"}, {"frequency_cm-1": 820, "symmetry": "Au (∥ b)", "relative_intensity": 4, "raman_active": false, "kinetic_energy": "O 63%, B 37%", "motion": "stretches B–O"}, {"frequency_cm-1": 822, "symmetry": "Bu (⊥ b)", "relative_intensity": 43, "raman_active": false, "kinetic_energy": "O 76%, B 24%", "motion": "stretches B–O"}, {"frequency_cm-1": 833, "symmetry": "Bg", "relative_intensity": null, "raman_active": true, "kinetic_energy": "O 83%, B 17%", "motion": "stretches B–O"}, {"frequency_cm-1": 843, "symmetry": "Au (∥ b)", "relative_intensity": 7, "raman_active": false, "kinetic_energy": "O 85%", "motion": "stretches B–O"}, {"frequency_cm-1": 864, "symmetry": "Au (∥ b)", "relative_intensity": 0, "raman_active": false, "kinetic_energy": "O 66%, B 33%", "motion": "stretches B–O"}, {"frequency_cm-1": 871, "symmetry": "Ag", "relative_intensity": null, "raman_active": true, "kinetic_energy": "O 59%, B 41%", "motion": "stretches B–O"}, {"frequency_cm-1": 876, "symmetry": "Bu (⊥ b)", "relative_intensity": 48, "raman_active": false, "kinetic_energy": "O 53%, B 47%", "motion": "stretches B–O"}, {"frequency_cm-1": 902, "symmetry": "Au (∥ b)", "relative_intensity": 3, "raman_active": false, "kinetic_energy": "B 51%, O 49%", "motion": "stretches B–O"}, {"frequency_cm-1": 912, "symmetry": "Ag", "relative_intensity": null, "raman_active": true, "kinetic_energy": "O 59%, B 41%", "motion": "stretches B–O"}, {"frequency_cm-1": 912, "symmetry": "Bg", "relative_intensity": null, "raman_active": true, "kinetic_energy": "O 59%, B 41%", "motion": "stretches B–O"}, {"frequency_cm-1": 926, "symmetry": "Bu (⊥ b)", "relative_intensity": 16, "raman_active": false, "kinetic_energy": "O 57%, B 43%", "motion": "stretches B–O"}, {"frequency_cm-1": 928, "symmetry": "Ag", "relative_intensity": null, "raman_active": true, "kinetic_energy": "O 50%, B 50%", "motion": "stretches B–O"}, {"frequency_cm-1": 928, "symmetry": "Bu (⊥ b)", "relative_intensity": 64, "raman_active": false, "kinetic_energy": "O 53%, B 47%", "motion": "stretches B–O"}, {"frequency_cm-1": 946, "symmetry": "Bg", "relative_intensity": null, "raman_active": true, "kinetic_energy": "O 54%, B 46%", "motion": "stretches B–O"}, {"frequency_cm-1": 956, "symmetry": "Au (∥ b)", "relative_intensity": 5, "raman_active": false, "kinetic_energy": "B 81%, O 19%", "motion": "stretches B–O"}, {"frequency_cm-1": 963, "symmetry": "Ag", "relative_intensity": null, "raman_active": true, "kinetic_energy": "B 68%, O 32%", "motion": "stretches B–O"}, {"frequency_cm-1": 967, "symmetry": "Bg", "relative_intensity": null, "raman_active": true, "kinetic_energy": "B 77%, O 23%", "motion": "stretches B–O"}, {"frequency_cm-1": 970, "symmetry": "Bu (⊥ b)", "relative_intensity": 34, "raman_active": false, "kinetic_energy": "B 69%, O 31%", "motion": "stretches B–O"}, {"frequency_cm-1": 970, "symmetry": "Au (∥ b)", "relative_intensity": 7, "raman_active": false, "kinetic_energy": "B 52%, O 48%", "motion": "stretches B–O"}, {"frequency_cm-1": 975, "symmetry": "Bg", "relative_intensity": null, "raman_active": true, "kinetic_energy": "B 53%, O 47%", "motion": "stretches B–O"}, {"frequency_cm-1": 982, "symmetry": "Bu (⊥ b)", "relative_intensity": 100, "raman_active": false, "kinetic_energy": "B 64%, O 36%", "motion": "stretches B–O"}, {"frequency_cm-1": 993, "symmetry": "Bg", "relative_intensity": null, "raman_active": true, "kinetic_energy": "B 78%, O 22%", "motion": "stretches B–O"}, {"frequency_cm-1": 996, "symmetry": "Ag", "relative_intensity": null, "raman_active": true, "kinetic_energy": "B 82%, O 18%", "motion": "stretches B–O"}, {"frequency_cm-1": 1001, "symmetry": "Au (∥ b)", "relative_intensity": 53, "raman_active": false, "kinetic_energy": "B 79%, O 21%", "motion": "stretches B–O"}, {"frequency_cm-1": 1021, "symmetry": "Bg", "relative_intensity": null, "raman_active": true, "kinetic_energy": "B 54%, O 46%", "motion": "stretches B–O"}, {"frequency_cm-1": 1027, "symmetry": "Au (∥ b)", "relative_intensity": 0, "raman_active": false, "kinetic_energy": "B 68%, O 32%", "motion": "stretches B–O"}, {"frequency_cm-1": 1036, "symmetry": "Bu (⊥ b)", "relative_intensity": 26, "raman_active": false, "kinetic_energy": "B 76%, O 24%", "motion": "stretches B–O"}, {"frequency_cm-1": 1036, "symmetry": "Bu (⊥ b)", "relative_intensity": 31, "raman_active": false, "kinetic_energy": "B 63%, O 37%", "motion": "stretches B–O"}, {"frequency_cm-1": 1038, "symmetry": "Ag", "relative_intensity": null, "raman_active": true, "kinetic_energy": "B 82%, O 18%", "motion": "stretches B–O"}, {"frequency_cm-1": 1046, "symmetry": "Au (∥ b)", "relative_intensity": 2, "raman_active": false, "kinetic_energy": "B 83%, O 17%", "motion": "stretches B–O"}, {"frequency_cm-1": 1056, "symmetry": "Bu (⊥ b)", "relative_intensity": 15, "raman_active": false, "kinetic_energy": "B 65%, O 35%", "motion": "stretches B–O"}, {"frequency_cm-1": 1070, "symmetry": "Bg", "relative_intensity": null, "raman_active": true, "kinetic_energy": "B 66%, O 34%", "motion": "stretches B–O"}, {"frequency_cm-1": 1073, "symmetry": "Ag", "relative_intensity": null, "raman_active": true, "kinetic_energy": "B 67%, O 33%", "motion": "stretches B–O"}, {"frequency_cm-1": 1074, "symmetry": "Au (∥ b)", "relative_intensity": 1, "raman_active": false, "kinetic_energy": "B 57%, O 43%", "motion": "stretches B–O"}, {"frequency_cm-1": 1082, "symmetry": "Bu (⊥ b)", "relative_intensity": 6, "raman_active": false, "kinetic_energy": "B 60%, O 40%", "motion": "stretches B–O"}, {"frequency_cm-1": 1087, "symmetry": "Bg", "relative_intensity": null, "raman_active": true, "kinetic_energy": "O 50%, B 50%", "motion": "stretches B–O"}, {"frequency_cm-1": 1100, "symmetry": "Ag", "relative_intensity": null, "raman_active": true, "kinetic_energy": "O 50%, B 50%", "motion": "stretches B–O"}, {"frequency_cm-1": 1119, "symmetry": "Ag", "relative_intensity": null, "raman_active": true, "kinetic_energy": "B 61%, O 38%", "motion": "stretches B–O"}, {"frequency_cm-1": 1122, "symmetry": "Bg", "relative_intensity": null, "raman_active": true, "kinetic_energy": "B 67%, O 33%", "motion": "stretches B–O"}, {"frequency_cm-1": 1123, "symmetry": "Au (∥ b)", "relative_intensity": 8, "raman_active": false, "kinetic_energy": "B 61%, O 39%", "motion": "stretches B–O"}, {"frequency_cm-1": 1136, "symmetry": "Ag", "relative_intensity": null, "raman_active": true, "kinetic_energy": "B 74%, O 26%", "motion": "stretches B–O"}, {"frequency_cm-1": 1173, "symmetry": "Au (∥ b)", "relative_intensity": 11, "raman_active": false, "kinetic_energy": "B 63%, O 37%", "motion": "stretches B–O"}, {"frequency_cm-1": 1188, "symmetry": "Bu (⊥ b)", "relative_intensity": 11, "raman_active": false, "kinetic_energy": "B 50%, O 50%", "motion": "stretches B–O"}, {"frequency_cm-1": 1208, "symmetry": "Bg", "relative_intensity": null, "raman_active": true, "kinetic_energy": "B 57%, O 42%", "motion": "stretches B–O"}, {"frequency_cm-1": 1213, "symmetry": "Ag", "relative_intensity": null, "raman_active": true, "kinetic_energy": "B 62%, O 38%", "motion": "stretches B–O"}, {"frequency_cm-1": 1238, "symmetry": "Bg", "relative_intensity": null, "raman_active": true, "kinetic_energy": "B 64%, O 36%", "motion": "stretches B–O"}, {"frequency_cm-1": 1256, "symmetry": "Bu (⊥ b)", "relative_intensity": 60, "raman_active": false, "kinetic_energy": "B 63%, O 37%", "motion": "stretches B–O"}, {"frequency_cm-1": 1288, "symmetry": "Au (∥ b)", "relative_intensity": 8, "raman_active": false, "kinetic_energy": "B 63%, O 37%", "motion": "stretches B–O"}]}, "ground_state": {"method": "r²SCAN", "program": "dft", "energy_above_hull_meV_per_atom": 10, "magnetic_order": "none"}, "notes_on_the_results": {"notes": ["The second strongest line, at 779 cm⁻¹, is 98% as strong as the strongest, so a small error could make them change places.", "The Born charges, as means over directions and each element's atoms, are 4.22 for La, 2.58 for B and −1.94 for O. A line's dipole needn't follow from the mean Born charges, since their principal values run from −2.85 to −1.04 for O."]}, "run_times": {"this_property": ["r²SCAN DFPT Γ-point phonons, permittivity and Born charges with their ground state (50 atoms, 24 k-points, further k-points of its own for the field's response): 2.5 min on 16 vCPUs (AMD EPYC)."]}}